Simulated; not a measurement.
{"material": "amorphous Hf₆₈Ti₁₇Si₁₅ oxide", "family": "amorphous high-κ oxides", "design": {"base": "Hf", "second": "Ti", "second_percent": 17, "third": "Si", "third_percent": 15, "fourth": null, "fourth_percent": 0, "nitrogen": 0}, "nominal_atomic_percent": {"Hf": 22.67, "O": 66.67, "Si": 5.0, "Ti": 5.67}, "method": "One cell of this glass, which learned potentials quenched from the melt and DFT then relaxed. One cell's values scatter about the glass's. Springs kept the hot anions from pairing. So fast a quench leaves more disorder than a real glass has, and the composition may really crystallise or unmix. VASP then calculated the cells in r²SCAN+rVV10 at one k-point, without spin. A cell counts as relaxed if no force is over 0.15 eV/Å. A learned potential proposes how the ions follow a strain or a field, and directions in which it slides are pinned. That can leave one cell's modulus a fifth too high. The moduli are Voigt's averages, an upper bound. Neighbours are counted within 1.32 times the cation's usual distance to its three nearest anions, and their means are over the cations. The mean bond length averages each kind of bond's median. The formation energy is from the elements' crystals and molecules, whose runs had their own cutoff and k-meshes, with no correction. The electrons' responses are plain r²SCAN's. The spectrum is of independent electrons on a finer mesh, with the empty bands raised by HSE06's shift. Tauc's line is fitted where α is 30,000 to 200,000 per cm, and no gap is given where it ends well below the cells' lowest transitions. The index is at 633 nm, from ε∞ in a finite field, with that spectrum's dispersion.", "check_against_measurements": {"summary": "Against measurements on dense films and bulk glasses of oxides and oxynitrides, this method's mean error, and its root-mean-square error in a change, were: density 1% low and 5% (45 cases); Young's modulus 18% low and 21% (29 cases); index 1% high and 3% (34 cases); dielectric constant κ 3% low and 37% (76 cases); Tauc gap 13% low and 23% (31 cases, and 1 with no value). Over amorphous materials of all sorts, they were 1% high and 2% for 50 bond lengths, and 1% high and 13% for 53 coordination numbers. No formation energy or thermal conductivity was compared.", "properties": {"density": {"bar": "met", "least_change_taken_as_resolved": "12%"}, "Young's modulus": {"bar": "missed, with an error in a change of 21% (23% among films), against a bar of 11% and 64% for predicting no change", "least_change_taken_as_resolved": "26%"}, "refractive index": {"bar": "missed, with an error in a change of 4.1% among films, against a bar of 3.5% and 19% for predicting no change", "least_change_taken_as_resolved": "7%"}, "dielectric constant κ": {"bar": "missed, with an error in a change of 37% (45% among films), against a bar of 15% and 90% for predicting no change", "least_change_taken_as_resolved": "57%"}, "Tauc gap": {"bar": "missed, with an error in a change of 23%, against a bar of 9% and 39% for predicting no change", "least_change_taken_as_resolved": "26%"}, "mean bond length": {"bar": "missed, with an error in a change of 2.7% among films, against a bar of 2% and 22% for predicting no change", "least_change_taken_as_resolved": "4%"}, "mean coordination number": {"bar": "missed, with an error in a change of 13% (15% among films), against a bar of 10% and 69% for predicting no change", "least_change_taken_as_resolved": "17%"}}}, "atoms_in_the_cell": {"Hf": 23, "O": 68, "Si": 5, "Ti": 6}, "density_g_per_cm3": 7.393, "youngs_modulus_gpa": 130.426, "mean_coordination": 5.912, "mean_bond_length_angstrom": 2.027, "formation_energy_ev_per_atom": -3.529, "static_dielectric_constant": 15.791, "refractive_index": 2.031, "tauc_gap_ev": 4.623, "bulk_modulus_gpa": 105.047, "shear_modulus_gpa": 50.433, "electronic_dielectric_constant": 3.996, "hse06_gap_between_levels_at_gamma_ev": 4.443, "failures": [], "structure_from_the_learned_potential": {"cubic_cell_side_angstrom": 10.858, "positions_angstrom": {"Hf": [[6.779, 3.25, 2.136], [1.254, 8.576, 7.642], [6.215, 5.816, 8.185], [3.666, 1.891, 3.595], [9.063, 10.716, 7.17], [5.564, 8.907, 8.39], [3.181, 4.869, 1.718], [0.914, 3.14, 10.251], [8.841, 7.711, 8.444], [8.873, 2.709, 5.314], [3.087, 5.498, 9.341], [5.214, 2.875, 9.572], [3.518, 10.63, 6.047], [6.587, 10.647, 3.708], [8.17, 1.594, 10.623], [9.638, 5.417, 0.748], [9.562, 0.892, 2.728], [1.808, 7.341, 3.99], [0.631, 5.206, 6.958], [1.448, 10.811, 1.342], [3.82, 7.019, 6.453], [5.269, 4.927, 4.539], [0.431, 4.347, 3.393]], "O": [[1.741, 5.931, 2.545], [1.95, 7.548, 9.256], [6.674, 1.372, 9.108], [9.147, 0.521, 9.158], [5.35, 2.579, 7.443], [0.799, 1.838, 8.68], [1.516, 1.623, 0.488], [6.934, 9.179, 4.937], [10.274, 2.552, 3.82], [4.212, 3.241, 5.016], [1.876, 7.659, 5.998], [10.665, 6.994, 7.514], [9.444, 4.633, 4.834], [5.143, 4.914, 9.687], [8.787, 9.85, 3.14], [9.763, 4.102, 7.372], [10.303, 9.356, 8.311], [2.685, 5.478, 7.218], [5.734, 7.764, 6.477], [3.782, 6.342, 4.469], [1.558, 3.293, 6.415], [9.987, 5.854, 2.736], [7.647, 9.403, 7.812], [6.858, 7.438, 9.142], [4.455, 1.466, 10.757], [7.901, 6.789, 6.807], [10.149, 1.475, 6.334], [3.542, 8.962, 7.331], [3.162, 6.476, 0.361], [9.843, 0.376, 0.725], [5.604, 1.65, 2.603], [2.711, 3.989, 0.059], [1.453, 10.458, 6.876], [9.674, 9.594, 5.648], [4.998, 4.439, 2.496], [7.859, 5.133, 1.884], [7.146, 3.909, 4.164], [2.327, 3.378, 2.915], [2.539, 8.643, 1.933], [0.923, 9.483, 10.74], [0.177, 6.836, 0.437], [8.693, 7.487, 4.492], [0.164, 8.357, 3.702], [6.691, 3.089, 0.143], [7.377, 4.129, 8.394], [4.972, 0.398, 4.704], [0.994, 5.559, 4.916], [1.054, 4.811, 9.042], [5.028, 9.664, 10.166], [8.988, 8.575, 10.364], [9.47, 3.335, 9.981], [3.344, 0.156, 2.169], [3.12, 1.474, 7.114], [8.546, 2.359, 1.681], [5.278, 9.541, 2.375], [4.436, 6.953, 8.482], [8.009, 1.26, 4.103], [5.357, 10.76, 7.313], [3.303, 9.088, 4.303], [0.5, 0.175, 2.968], [2.457, 0.954, 4.738], [0.098, 4.033, 1.18], [7.027, 0.232, 0.764], [6.651, 6.436, 4.429], [5.128, 5.18, 6.554], [7.613, 1.324, 6.648], [9.052, 5.789, 9.51], [3.396, 3.495, 8.667]], "Si": [[7.156, 7.627, 5.509], [6.253, 1.243, 7.527], [3.688, 9.489, 2.78], [8.937, 4.31, 8.749], [9.576, 8.862, 4.209]], "Ti": [[5.244, 0.022, 0.631], [8.38, 5.628, 3.719], [3.452, 3.279, 6.861], [9.991, 9.965, 10.175], [1.698, 7.674, 0.238], [1.131, 1.506, 6.998]]}}, "structure_relaxed_by_dft": {"cubic_cell_side_angstrom": 10.808, "positions_angstrom": {"Hf": [[6.766, 3.228, 2.144], [1.247, 8.537, 7.611], [6.184, 5.787, 8.159], [3.648, 1.872, 3.567], [9.036, 10.67, 7.132], [5.53, 8.865, 8.341], [3.201, 4.87, 1.704], [0.939, 3.117, 10.2], [8.798, 7.68, 8.408], [8.825, 2.731, 5.311], [3.062, 5.489, 9.29], [5.175, 2.868, 9.538], [3.495, 10.588, 6.024], [6.564, 10.617, 3.668], [8.131, 1.584, 10.582], [9.566, 5.346, 0.736], [9.534, 0.909, 2.732], [1.801, 7.302, 3.95], [0.602, 5.176, 6.895], [1.437, 10.744, 1.334], [3.789, 6.995, 6.4], [5.256, 4.893, 4.52], [0.461, 4.316, 3.352]], "O": [[1.73, 5.914, 2.491], [1.934, 7.474, 9.213], [6.631, 1.354, 9.08], [9.096, 0.515, 9.121], [5.314, 2.581, 7.409], [0.778, 1.815, 8.635], [1.56, 1.598, 0.473], [6.914, 9.157, 4.916], [10.222, 2.569, 3.81], [4.19, 3.216, 4.997], [1.845, 7.625, 5.961], [10.606, 6.96, 7.479], [9.425, 4.652, 4.861], [5.106, 4.9, 9.661], [8.747, 9.821, 3.121], [9.695, 4.043, 7.329], [10.248, 9.312, 8.275], [2.663, 5.441, 7.161], [5.699, 7.75, 6.448], [3.767, 6.299, 4.421], [1.534, 3.286, 6.354], [9.95, 5.808, 2.71], [7.601, 9.365, 7.76], [6.815, 7.412, 9.106], [4.431, 1.463, 10.736], [7.858, 6.756, 6.776], [10.102, 1.458, 6.289], [3.502, 8.916, 7.314], [3.17, 6.462, 0.354], [9.834, 0.382, 0.73], [5.576, 1.63, 2.596], [2.715, 3.978, 0.061], [1.436, 10.409, 6.839], [9.661, 9.534, 5.621], [5.005, 4.409, 2.487], [7.808, 5.103, 1.891], [7.136, 3.892, 4.179], [2.335, 3.373, 2.889], [2.525, 8.595, 1.936], [0.928, 9.414, 10.679], [0.152, 6.77, 0.412], [8.66, 7.452, 4.459], [0.163, 8.318, 3.627], [6.655, 3.073, 0.154], [7.313, 4.075, 8.362], [4.945, 0.394, 4.683], [1.018, 5.537, 4.867], [1.034, 4.78, 8.978], [4.985, 9.62, 10.125], [8.936, 8.538, 10.328], [9.421, 3.324, 9.959], [3.329, 0.151, 2.176], [3.096, 1.484, 7.08], [8.535, 2.366, 1.666], [5.259, 9.482, 2.367], [4.412, 6.913, 8.423], [7.963, 1.283, 4.083], [5.315, 10.715, 7.285], [3.297, 9.03, 4.309], [0.521, 0.192, 2.976], [2.43, 0.95, 4.719], [0.112, 3.988, 1.17], [7.006, 0.226, 0.812], [6.613, 6.411, 4.415], [5.095, 5.161, 6.526], [7.58, 1.331, 6.624], [8.98, 5.755, 9.449], [3.357, 3.475, 8.632]], "Si": [[7.119, 7.607, 5.483], [6.217, 1.245, 7.496], [3.678, 9.436, 2.783], [8.875, 4.269, 8.709], [9.544, 8.824, 4.174]], "Ti": [[5.218, 0.011, 0.638], [8.36, 5.61, 3.717], [3.428, 3.303, 6.818], [9.949, 9.92, 10.138], [1.672, 7.613, 0.246], [1.125, 1.499, 6.952]]}}, "run_times": ["melt and quench on the learned potential PET-MAD-S 1.6 (with VASP's single points, to correct its pressure), 6 runs (99 to 102 atoms): 4,609 to 5,440 s each on 4 vCPUs (AMD EPYC, Intel Xeon).", "r²SCAN+rVV10 relaxation in VASP, 6 runs (99 to 102 atoms): 192 to 1,218 s each on 16 vCPUs (AMD EPYC, Intel Xeon).", "r²SCAN response to a field in VASP, 4 runs (99 to 102 atoms): 897 to 1,732 s each on 16 vCPUs (AMD EPYC, Intel Xeon).", "r²SCAN+rVV10 force constants in VASP, 4 runs (99 to 102 atoms): 402 to 1,192 s each on 16 vCPUs (AMD EPYC, Intel Xeon).", "r²SCAN+rVV10 elastic constants in VASP, 6 runs (99 to 102 atoms): 1,011 to 2,138 s each on 16 vCPUs (AMD EPYC, Intel Xeon).", "HSE06 levels in VASP, 4 runs (99 to 102 atoms): 97 to 236 s each on 16 vCPUs (AMD EPYC, Intel Xeon).", "r²SCAN optical spectrum in VASP, 4 runs (99 to 102 atoms): 357 to 959 s each on 16 vCPUs (AMD EPYC, Intel Xeon)."]}